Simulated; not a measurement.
{"formula": "C12H8FeN2", "space_group": "P2_1/m", "property": "relaxed structure and formation energy", "method": {"name": "r²SCAN+rVV10", "program": "dft", "known_error": "On molecular and organic crystals with hydrogen in our tests, none with a Hubbard U, it put 14 formation energies 0.1 eV per atom below their measured enthalpies, and made volumes 5% too small, on average. Its competing phases and elements may have used any of our builds. Put on one zero, their energies agreed within 0.13 meV per atom in nine of ten, but about one magnetic run in fifty ended in another state."}, "notes": ["The hull is built from a list of measured and predicted phases of these elements, in the same method. Most of those were relaxed by a learned potential and then loosely by DFT, which in a few left the potential's cell as it was.", "In our tests the cohesive energies of 22 transition metals missed by 0.4 eV per atom on average, and a compound carries its elements' errors in proportion.", "The formation energy leaves out zero-point energy, which matters with so much hydrogen.", "The cohesive energy is relative to free atoms, and not to free molecules.", "An organic compound can lie far above the hull and still keep, since its bonds change only over high barriers.", "The groups are judged by their atoms' distances, and leave out bonds to metals.", "A label such as H1 counts that element's sites, in the structure's order.", "Our list of phases has no other structure of this formula, so none was compared.", "In a crystal of molecules, the gap in r²SCAN+rVV10 was typically 35 to 45% narrower than by G₀W₀ in our tests."], "values": {"formation_energy_eV_per_atom": 0.135, "energy_above_hull_meV_per_atom": 291, "cohesive_energy_eV_per_atom": 5.33, "band_gap_eV": 2.79, "gap_is_direct": false, "least_direct_gap_eV": 2.8, "density_g_per_cm3": 1.73, "volume_Å3_per_atom": 9.83, "magnetic_order": "none", "covalent_groups_of_non_metals_per_formula_unit": {"C7H3N2": 1, "C5H5": 1}, "dimensions_of_bonding": 0, "is_polar": false, "nearest_neighbours_Å": {"H–C": 1.08, "N–C": 1.16, "C–C": 1.41, "Fe–C": 2.01}, "neighbours": {"N": "1 C at 1.16 Å", "H1, H2, H3, H4 and H5": "1 C at 1.08 Å", "Fe": "10 C at 2.01 to 2.05 Å", "C1, C2, C4, C5 and C7": "1 H at 1.08 Å, 2 C at 1.42 to 1.44 Å (C–C–C 108 to 109°) and 1 Fe at 2.03 to 2.05 Å", "C3": "1 N at 1.16 Å and 1 C at 1.41 Å (N–C–C 179°)", "C6": "3 C (1 at 1.41, 1 at 1.44 and 1 at 1.46 Å) and 1 Fe at 2.01 Å"}, "lowest_mixture_of_other_formulas": [{"formula": "C", "share_of_atoms": 0.496}, {"formula": "NH3", "space_group": "P2_13", "share_of_atoms": 0.326, "formation_energy_eV_per_atom": -0.365, "structure_is_from": "the Materials Project"}, {"formula": "CH4", "space_group": "I-43m", "share_of_atoms": 0.129, "formation_energy_eV_per_atom": -0.258, "structure_is_from": "the Materials Project"}, {"formula": "Fe8N", "space_group": "I4/mmm", "share_of_atoms": 0.049, "formation_energy_eV_per_atom": -0.074, "structure_is_from": "the Materials Project"}], "energy_above_that_mixture_meV_per_atom": 291}, "measured": ["Measured at 120 K: a = 6.515 Å, b = 11.458 Å, c = 6.851 Å and β = 111.60° (Crystal Structure Report Archive 341, 2007; COD 1519812). The relaxed volume is 4.9% smaller. In the measured cell, the relaxed fractional coordinates put every atom but H within 0.07 Å of its measured place, and every H within 0.21 Å. A measured place of H is often rough, above all where it was found with X-rays, which hardly see H and put it too near the atom that it is bonded to.", "Measured: volume 10.34 Å³/atom (120 K, diffraction)."], "structure": {"cell": {"a": 6.424, "b": 11.262, "c": 6.733, "beta": 111.77}, "sites": [["N", "4f", 0.0551, 0.0511, 0.2562], ["H", "2e", 0.8653, 0.25, 0.96], ["H", "2e", 0.9394, 0.25, 0.4467], ["H", "4f", 0.1758, 0.1294, 0.7901], ["H", "4f", 0.3175, 0.5566, 0.611], ["H", "4f", 0.3947, 0.557, 0.1013], ["Fe", "2e", 0.5165, 0.25, 0.1125], ["C", "2e", 0.6852, 0.25, 0.9097], ["C", "2e", 0.7618, 0.25, 0.412], ["C", "4f", 0.2093, 0.112, 0.2863], ["C", "4f", 0.3195, 0.1866, 0.8189], ["C", "4f", 0.3743, 0.6472, 0.6209], ["C", "4f", 0.3984, 0.1853, 0.3278], ["C", "4f", 0.454, 0.6476, 0.1243]], "relaxed_in": "r²SCAN+rVV10", "before_relaxation": {"source": "a measured one from the Crystallography Open Database", "space_group": "P2_1/m", "cell": {"a": 6.515, "b": 11.458, "c": 6.851, "beta": 111.6}, "sites": [["N", "4f", 0.0596, 0.0525, 0.2591], ["H", "2e", 0.8308, 0.25, 0.9449], ["H", "2e", 0.91, 0.25, 0.4485], ["H", "4f", 0.1888, 0.1389, 0.7924], ["H", "4f", 0.3302, 0.5703, 0.6103], ["H", "4f", 0.4142, 0.5708, 0.1138], ["Fe", "2e", 0.5117, 0.25, 0.1126], ["C", "2e", 0.6752, 0.25, 0.9077], ["C", "2e", 0.7544, 0.25, 0.4113], ["C", "4f", 0.2076, 0.1126, 0.2877], ["C", "4f", 0.3144, 0.1878, 0.8221], ["C", "4f", 0.3797, 0.6489, 0.6207], ["C", "4f", 0.3967, 0.1866, 0.3284], ["C", "4f", 0.4624, 0.6497, 0.1251]]}}, "notes_on_the_results": {"notes": ["DFT reaches this structure both by itself and after a learned potential has taken the relaxation's first steps. No distortion of lower symmetry was looked for, except any that an order of spins or orbitals brings, so the crystal may be unstable against one.", "The strongest bonds, judged by their lengths, form separate FeC₁₂N₂H₈ groups, and the shortest contact between those is N–H at 2.47 Å. Between atoms other than H it is N–C at 3.34 Å.", "The formation energy is relative to N₂ molecules, H₂ molecules, ferromagnetic bcc Fe and graphite.", "No moments survive from a start with parallel spins.", "The band gap is indirect, from the zone-boundary point k = (0, 0, 0.5) to the zone-boundary point k = (0.5, 0, −0.5). The least direct gap lies at a point near k = (0.27, 0, −0.51). Here k is in the reciprocal axes of the conventional cell."]}, "run_times": {"relaxation_and_ground_state": ["The learned potential PET-OMat, first guess at the structure, which DFT may not use (46 atoms): 26 s on 4 vCPUs (AMD EPYC).", "r²SCAN+rVV10 single point, 2 runs (46 atoms, 18 k-points, spin-polarised): 19 to 23 s each on 16 vCPUs (Intel Xeon).", "r²SCAN+rVV10 relaxation, 5 runs (46 atoms): from 14 s (90 k-points, 2 steps) to 24 s (20 k-points, 8 steps) on 16 vCPUs, summing to 95 s.", "r²SCAN+rVV10 single point with band energies, 3 runs (46 atoms, 18 k-points): from 14 s (bands at 27 k-points) to 30 s (bands at 82 k-points) on 16 vCPUs (Intel Xeon), summing to 61 s.", "Together these used 55 vCPU-minutes."]}}